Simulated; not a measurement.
{"formula": "TiCoSb", "space_group": "F-43m", "property": "Bader charges", "method": {"name": "r²SCAN, with Bader's analysis of the density", "program": "our DFT code", "known_error": "In our tests on over 100 crystals, our DFT code's and VASP's mean charges of an element differed by 0.01 e in the median, and by about 0.3 e at most, in perchlorates, where our DFT code's match a calculation with all the electrons."}, "notes": ["A Bader charge is not an oxidation state: in a salt it's usually smaller, and in an alloy it also counts how the atoms share the space.", "Our own script averages the atoms' charges, and gives any maximum of the density on a bond between two like atoms of a non-metal or metalloid to those atoms.", "The values leave out spin–orbit coupling.", "The remaining notes are on the crystal's structure and ground state.", "The gap in r²SCAN is typically 20 to 30% too narrow, by our tests."], "structure": {"cell": {"a": 5.853}, "sites": [["Ti", "4a", 0, 0, 0], ["Co", "4c", 0.25, 0.25, 0.25], ["Sb", "4b", 0.5, 0.5, 0.5]], "relaxed_in": "r²SCAN", "starting_structure": "a calculated one from the Materials Project"}, "values": {"mean_charges_e": {"Ti": 1.38, "Co": -0.94, "Sb": -0.44}, "mean_basin_volumes_Å3": {"Ti": 10.8, "Co": 15.4, "Sb": 23.9}}, "ground_state": {"method": "r²SCAN", "program": "our DFT code", "energy_above_hull_meV_per_atom": 0, "magnetic_order": "none"}, "run_times": {"this_property": ["Our DFT code, r²SCAN single point with Bader charges (3 atoms, 9×9×9 k-mesh): 7 s on 4 vCPUs (Intel Xeon)."]}}